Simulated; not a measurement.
{"formula": "HfGe2", "space_group": "Cmcm", "property": "barrier to an atom's migration", "of": {"atom": "Ge", "mechanism": "vacancy", "path": "the easiest"}, "method": {"name": "r²SCAN in a supercell, on paths from nudged elastic bands in the learned potential PET-MAD", "program": "The DFT code, with UPET 0.3.1 and ASE 3.30 for the paths", "known_error": "For vacancies in eight pure metals in our tests, plain r²SCAN missed measured barriers by 0.12 eV on average."}, "notes": ["The barrier is the least energy, above the lowest form of one isolated vacancy, at which the hops that were found join into an endless path. The energy to make the vacancy, its binding to other defects, and zero-point motion are left out.", "The supercell has 54 atoms and repeats every 9.4 Å, with the crystal's lattice held. The vacancy is neutral, since the crystal is a metal.", "The potential's own figures, the neighbours at the saddle and the size corrections come from structures that the learned potential PET-MAD relaxed and DFT didn't. The potential was trained on r²SCAN.", "Each energy has its own size correction, for the strain between the defect and its periodic copies, which the potential finds in a cell of 324 atoms.", "An element's sites are numbered in the order in which the structure lists them.", "The search follows a limited number of forms and hops, and can miss a lower path.", "Fixed settings of the search for hops, unless a run says otherwise: BFGS relaxes the defect's forms to 0.015 eV/Å or for 150 steps, whichever comes first. Each hop is first relaxed halfway along, in up to 5 of the roomiest ways past the atoms in between. Only hops that may bear on a barrier, and a few more, get a band, by one of those ways. Another way gets one only if its middle lies below that band's top, so a lower way can be missed. A band starts with 5 to 9 images between its ends, and has springs of 1 eV/Å² and the improved tangent. FIRE moves it to 0.3 eV/Å or for 25 steps, and then, with its top image climbing and looser limits for the others, to 0.04 eV/Å or for 80 steps. A band that passes a resting place is split there. A top image that hasn't settled is then moved on its own, by BFGS. A hop is given up if its ends relax to other places, if over 0.12 eV/Å is left on its top image, or if an atom jumps over 2.2 Å between images. In a larger cell BFGS relaxes each form and saddle to 0.01 eV/Å or for 110 steps, with a saddle kept from moving along its unstable mode, or along its band if none is found. It counts as lost there if its fastest atom's distance to one of its 4 nearest neighbours changes by over 0.3 Å. Any band still running 120 minutes into the search is stopped, and so is any relaxation at 180 minutes.", "Fixed settings of the denser bands in PET-MAD: up to 12 hops that still have no saddle, and may decide the easiest path or the barrier that was asked for, get such bands from two starts, and keep the lower. Those have 7 to 35 images between their ends, whatever number the run has set, and springs of 5 eV/Å². FIRE moves them whole for up to 250 steps, and only then do their top images climb, by BFGS. They are given up 220 minutes into the search, and in this potential the search's other two limits on time are 180 minutes longer than usual.", "Fixed settings of DFT's correction of a hop: it takes up to 10 quasi-Newton steps, which start from the potential's force constants and move no atom over 0.2 Å. They end once the next is predicted to change the energy by under 0.02 eV, or 0.06 after the last that is allowed, and that change is added. A saddle whose first forces reach 0.15 eV/Å (rms) is also tested by a step off it, if any step is left.", "The values leave out spin–orbit coupling."], "values": {"barrier_eV": 0.14, "path_crosses_the_crystal": "along c", "hops_calculated_in_DFT": [{"between": "Ge1 and Ge1", "length_Å": 2.58, "direction": "in the bc plane", "saddle_above_the_lowest_form_eV": 0.14}], "neighbours_of_the_moving_atom": {"at_the_limiting_saddle": "4 Hf at 2.71 Å and 2 Ge at 2.76 Å", "nearest_other_atom_there": "Hf at 3.72 Å", "nearest_Hf_there_had_they_not_moved": "2.65 Å", "nearest_Hf_when_it_is_on_its_lattice_site": "6 at 2.76 to 3.13 Å"}, "size_correction_in_the_barrier_eV": 0.01, "by_the_learned_potential_alone": {"barrier_eV": 0.29, "energies_along_the_limiting_hop_without_size_correction_eV": [0.0, 0.07, 0.21, 0.27, 0.19, 0.06, 0.0], "limiting_hop_bows_by_Å": 0.0}}, "structure": {"cell": {"a": 3.788, "b": 15.046, "c": 3.747}, "sites": [["Hf", "4c", 0, 0.1065, 0.25], ["Ge", "4c", 0, 0.4409, 0.25], ["Ge", "4c", 0, 0.7499, 0.25]], "relaxed_in": "r²SCAN", "starting_structure": "a measured one from the Crystallography Open Database"}, "ground_state": {"method": "r²SCAN", "program": "dft", "energy_above_hull_meV_per_atom": 0, "magnetic_order": "none"}, "notes_on_the_results": {"notes": ["As the potential relaxes it, without DFT, the vacancy is lowest at Ge1. It is 0.26 eV higher at Ge2.", "For the saddle, DFT's energy is that of a structure which the potential relaxed and DFT didn't, since DFT's forces on it were already small. Only hops between Ge's own sites were tried, though in an alloy a path through another element's may be lower.", "On the potential's vacancy and saddle, r²SCAN found forces of 0.08 eV/Å (rms). Relaxing the vacancy in r²SCAN moved atoms by up to 0.07 Å. That took 1 step for the vacancy.", "Of 10 candidate hops, the potential has a finished band for 4. The search dropped 1 of the 10 beforehand, for lying over about 5 eV halfway or for sliding to another resting place. With no correction for the cell's size, it has the limiting hop's top at 0.27 eV. The lowest hops that this calculation left to the potential are one from Ge2 to Ge2, of 2.66 Å along ⟨101⟩, with its top at 0.82 eV; one from Ge1 to Ge2, of 3.43 Å in the bc plane, at 1.65 eV; one from Ge1 to Ge2, of 3.44 Å in the ab plane, at 1.66 eV. Those with no finished band include one from Ge1 to Ge1, of 3.79 Å along a, whose roughly relaxed middle lies at 2.52 eV.", "By the potential alone, on structures that it relaxed and with its size corrections, joining hops into one network in the ac plane takes 0.46 eV more than its own easiest path.", "Joining hops into one network in all three directions takes 1.84 eV, by a calculation that rests partly on structures which only the potential relaxed.", "In the supercell the potential has 0.27 eV for the saddle that limits its own easiest path, and on the same structures, with no atom moved, a second potential, PET-OMat, has 0.21 eV."]}, "run_times": {"this_property": ["The learned potential PET-MAD, relaxations and nudged elastic bands for a vacancy's hops, then single points of the smaller cell in PET-OMat (53 atoms, at least 4 paths, minima and saddles relaxed again with 323 atoms): 3.1 min on 16 vCPUs (AMD EPYC).", "The learned potential PET-MAD, finite-difference Hessian to precondition DFT's steps, 2 runs (53 atoms): 31 s each on 4 vCPUs (Intel Xeon).", "r²SCAN single point, 3 runs (53 atoms, 60 k-points): 69 to 88 s each on 16 vCPUs (AMD EPYC), summing to 3.8 min.", "Together these used 1.9 vCPU-hours."]}}